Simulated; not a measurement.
{"formula": "Y3BiO6", "space_group": "Cmc2_1", "property": "Seebeck coefficient against doping and temperature", "of": {"carriers": "holes"}, "method": {"name": "Boltzmann equation at a constant relaxation time, on HSE06's bands with spin–orbit coupling, as our own script fitted them to its levels and r²SCAN's", "program": "The DFT code and BoltzTraP2 26.3.1", "known_error": "In our only tests with gaps over 1 eV in r²SCAN, on three oxides and TiCoSb, whose gaps reach 2.2 eV, it fell short of all 14 measured coefficients, typically by a third."}, "notes": ["BoltzTraP2 interpolated the bands from 81 k-points that symmetry leaves distinct, and misses further points near the edges by about 1 meV.", "Each mass is that of one parabolic band with as many holes and the same conductivity or Seebeck coefficient.", "The values without an axis are for grains of all orientations side by side.", "While one sign of carrier conducts, the coefficient depends on how the relaxation time changes with energy, and not on its length. The second set of values has scattering in proportion to the density of states, which in doped crystals missed measurements by more, nearly always falling short, and sometimes had the wrong sign.", "The highest power factor is sought among the dopings of 10¹⁷ to 10²¹ per cm³ that give the coefficient the carriers' own sign, and leave the Fermi level within 0.5 eV of the gap.", "Doping only moves the Fermi level in the static crystal's bands, which is crude at 10²¹ per cm³. Phonon drag and polarons are left out, and whether the crystal can be so doped or so heated isn't calculated.", "The remaining notes are on the crystal's structure and ground state.", "With spin–orbit coupling a gap in r²SCAN is usually too narrow, so it needn't be nearer the real one than the gap without."], "structure": {"cell": {"a": 8.876, "b": 11.233, "c": 5.795}, "sites": [["Y", "4a", 0, 0.0999, 0], ["Y", "8b", 0.1956, 0.3942, 0.0501], ["Bi", "4a", 0, 0.3213, 0.5672], ["O", "4a", 0, 0.2788, 0.165], ["O", "4a", 0, 0.4783, 0.8132], ["O", "8b", 0.1629, 0.0196, 0.2705], ["O", "8b", 0.1678, 0.2321, 0.7713]], "relaxed_in": "r²SCAN", "starting_structure": "a calculated one from the Alexandria database"}, "values": {"net_doping_per_cm3": [1e+18, 1e+19, 1e+20, 1e+21], "seebeck_coefficient_microvolt_per_K": {"300 K": [534, 338, 158, 48], "600 K": [640, 442, 250, 95], "900 K": [699, 501, 305, 128]}, "seebeck_coefficient_with_scattering_by_density_of_states_microvolt_per_K": {"300 K": [469, 273, 95, -19], "600 K": [564, 367, 175, 28], "900 K": [629, 431, 237, 75]}, "seebeck_coefficient_by_axis_microvolt_per_K": {"a": {"300 K": [530, 333, 151, 20], "600 K": [616, 419, 224, 47], "900 K": [660, 462, 264, 70]}, "b": {"300 K": [534, 338, 156, 26], "600 K": [623, 425, 231, 54], "900 K": [667, 468, 271, 78]}, "c": {"300 K": [536, 340, 162, 61], "600 K": [652, 454, 264, 115], "900 K": [716, 518, 323, 148]}}, "conductivity_over_relaxation_time_1e18_per_ohm_m_s": {"300 K": [0.019, 0.19, 1.7, 9.2], "600 K": [0.013, 0.13, 1.2, 7.7], "900 K": [0.0091, 0.091, 0.88, 6.5]}, "conductivity_over_relaxation_time_by_axis_1e18_per_ohm_m_s": {"a": {"300 K": [0.0098, 0.097, 0.88, 3.7], "600 K": [0.006, 0.06, 0.55, 2.8], "900 K": [0.0037, 0.037, 0.34, 2.0]}, "b": {"300 K": [0.014, 0.14, 1.3, 5.9], "600 K": [0.0089, 0.088, 0.82, 4.4], "900 K": [0.0056, 0.056, 0.53, 3.3]}, "c": {"300 K": [0.034, 0.33, 3.0, 18], "600 K": [0.024, 0.24, 2.2, 16], "900 K": [0.018, 0.18, 1.8, 14]}}, "fermi_level_below_the_valence_band_top_eV": {"300 K": [-0.1, -0.04, 0.04, 0.17], "600 K": [-0.27, -0.15, -0.02, 0.14], "900 K": [-0.46, -0.28, -0.1, 0.11]}, "conductivity_mass_in_electron_masses": {"300 K": [1.5, 1.5, 1.6, 3.1], "600 K": [2.2, 2.2, 2.3, 3.7], "900 K": [3.1, 3.1, 3.2, 4.3]}, "seebeck_mass_in_electron_masses": {"300 K": [1.4, 1.4, 1.4, 1.6], "600 K": [1.6, 1.6, 1.6, 1.7], "900 K": [1.6, 1.6, 1.6, 1.6]}, "highest_power_factor_over_relaxation_time_1e10_W_per_m_K2_s": {"300 K": 4.3, "600 K": 9.0, "900 K": 12}, "doping_at_that_power_factor_per_cm3": {"300 K": 1e+20, "600 K": 3e+20, "900 K": 5e+20}, "seebeck_coefficient_at_that_power_factor_microvolt_per_K": {"300 K": 146, "600 K": 168, "900 K": 177}, "gap_of_these_bands_eV": 2.36}, "ground_state": {"method": "r²SCAN", "program": "dft", "energy_above_hull_meV_per_atom": 96, "magnetic_order": "none"}, "notes_on_the_results": {"notes": ["The bands are r²SCAN's, corrected by a fit to HSE06's own levels at 38 k-points. Near the edges the fit misses a point that is left out of it by about 1 meV, on average.", "The bands have a gap of 2.36 eV, against a gap of 1.80 eV in r²SCAN with spin–orbit coupling.", "Within 0.3 eV of their top, the valence bands have maxima at Γ (one valley).", "The remaining notes are on the crystal's structure and ground state.", "Without spin–orbit coupling, a wide gap in r²SCAN of an oxide of Bi is typically within about 10% of the measured edge of absorption."]}, "run_times": {"this_property": ["r²SCAN+SOC single point with band energies, 4 runs (20 atoms, 36 k-points): from 10 s (bands at 8 k-points) to 40 s (bands at 62 k-points) on 16 vCPUs, summing to 1.7 min.", "Gaussian-process model of a hybrid's correction to the bands, 3 runs: 1 to 2 s each on 4 vCPUs (AMD EPYC), summing to 4 s.", "HSE06+SOC single point with band energies, 5 runs (20 atoms, 3×3×3 k-mesh, bands at 6 k-points, light settings): 1.7 to 2.8 min each on 32 vCPUs (Intel Xeon), summing to 11 min.", "BoltzTraP2, band interpolation and Boltzmann transport (20 atoms, 8 bands, 81 irreducible k-points): 3 s on 4 vCPUs (AMD EPYC).", "BoltzTraP2, band interpolation and search for valleys (20 atoms, 8 bands, 81 irreducible k-points): 2 s on 4 vCPUs (AMD EPYC).", "Together these used 6.5 vCPU-hours."]}}